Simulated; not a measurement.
{"formula": "CuInO2", "space_group": "R-3m", "property": "the optical frequencies, with the atoms that move in each", "method": {"name": "lattice dynamics at Γ, starting from the crystal as relaxed in RPBE", "program": "our DFT code", "run_in": "RPBE", "as_run": ["Our DFT code calculated the vibrations at Γ by perturbation theory in RPBE, for the relaxed crystal."], "in_general": "The harmonic frequencies at the zone centre of the primitive cell are calculated in the ground state's own method and magnetic order, for a metal or an insulator. They leave out the longitudinal shift, anharmonicity and the rest of the zone, so they can't show that a crystal is stable. Against 15 or more crystals' measurements, r²SCAN's and HSE06's highest frequency was typically 2 or 3% off, more if soft. Our DFT code gives the force constants, or VASP the forces on displaced atoms, from which our own scripts take them. The scripts impose the crystal's symmetry and the acoustic sum rule, and find the modes."}, "notes": ["Our DFT code calculated the vibrations at Γ by perturbation theory in RPBE, for the relaxed crystal."], "values": {"lowest_optical_vibration_at_Γ_in_cm⁻¹": 118, "highest_vibration_at_Γ_without_the_longitudinal_shift_in_cm⁻¹": 603}, "structure": {"cell": {"a": 3.395, "c": 17.639}, "sites": [["Cu", "3a", 0, 0, 0], ["In", "3b", 0, 0, 0.5], ["O", "6c", 0, 0, 0.1059]], "relaxed_in": "RPBE", "starting_structure": "a measured one from the Crystallography Open Database"}, "notes_on_the_results": {"notes": ["Optical vibrations at Γ in cm⁻¹, each with the element that has the largest share of its kinetic energy: 118 (×2, 67% Cu), 249 (48% Cu), 311 (×2, 100% O), 336 (×2, 84% O), 554 (77% O), 603 (100% O). In a polar crystal these are the transverse frequencies.", "Each element's frequency in cm⁻¹, if one of its atoms moved in every primitive cell, all in step, with the other atoms held, as a root mean square over sites and directions: Cu 201, In 153 and O 406. That leaves out the forces between an atom and its own copies, the nearest 3.4 Å away, so an atom that moved alone could be far faster. The root mean square of all the frequencies at Γ, with the three acoustic ones as zero, is 313 cm⁻¹."]}, "run_times": {"this_calculation": ["Our DFT code, RPBE DFPT Γ-point phonons with their ground state (4 atoms, 784 k-points): 10 s on 16 vCPUs (AMD EPYC)."]}}